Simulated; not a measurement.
{"formula": "Sr2GdSbO6", "space_group": "P2_1/c", "property": "electric field gradients and quadrupole couplings", "method": {"name": "r²SCAN", "program": "dft", "known_error": "In our tests on 74 crystals, none a known magnet or with a U, 83 quadrupole couplings lay typically 10% from the measured ones, but small ones can be far off, and in four salts with nearly degenerate d orbitals Fe's Mössbauer splittings were mostly 1.6 to 3 times too large."}, "notes": ["The gradients are for atoms at rest. Vzz is the tensor's principal value of largest size. A coupling is the size of eQVzz/h, for the isotope's tabulated quadrupole moment Q (Stone, IAEA, INDC(NDS)-0833, 2021). A site's number counts its element's sites in the structure's order.", "Spin–orbit coupling is left out, which can move the gradients at and beside Gd and Sb. In our tests it moved some heavy elements' by next to nothing, and Bi's in Bi₂Se₃ by over half.", "The gradient at Gd is less sure than the known error says: in our tests on three metals, Gd's was 0.4 to 1.6 times the measured one.", "The gradients are those of the magnetic state, whose order, uneven filling of the orbitals or slight distortion can give a site a gradient or an asymmetry that the structure's symmetry forbids. Where it makes a site's atoms differ, the largest is given. An NQR line leaves out the hyperfine field of that order, which would split it.", "The remaining notes are on the crystal's structure and ground state.", "The gap in r²SCAN is typically 20 to 30% too narrow, by our tests.", "r²SCAN can choose the wrong magnetic order, or give one to a crystal that really has none."], "caution": "Some of these results are doubtful; see the notes after them.", "structure": {"cell": {"a": 5.841, "b": 5.915, "c": 10.124, "beta": 124.95}, "sites": [["Sr", "4e", 0.2594, 0.0367, 0.7504], ["Gd", "2a", 0, 0, 0], ["Sb", "2d", 0.5, 0, 0.5], ["O", "4e", 0.1863, 0.0241, 0.2674], ["O", "4e", 0.27, 0.6962, 0.0414], ["O", "4e", 0.3525, 0.2275, 0.0449]], "relaxed_in": "r²SCAN", "starting_structure": "a calculated one from the Open Quantum Materials Database"}, "values": {"sites": {"Sr": {"Vzz_1e21_V_per_m2": -4.8, "asymmetry": 0.31, "isotope": "87Sr", "quadrupole_coupling_size_MHz": 35.4, "highest_NQR_line_MHz": 5.86}, "Gd": {"Vzz_1e21_V_per_m2": 2.68, "asymmetry": 0.11, "isotope": "155Gd", "quadrupole_coupling_size_MHz": 82.3, "highest_NQR_line_MHz": 41.2}, "Sb": {"Vzz_1e21_V_per_m2": 0.92, "asymmetry": 0.94, "Vzz_axis": "at 54° to its shortest bond (to O)", "isotope": "121Sb", "quadrupole_coupling_size_MHz": 12.1, "highest_NQR_line_MHz": 3.24}, "O1": {"Vzz_1e21_V_per_m2": 7.06, "asymmetry": 0.14, "isotope": "17O", "quadrupole_coupling_size_MHz": 4.37, "highest_NQR_line_MHz": 1.31}, "O2": {"Vzz_1e21_V_per_m2": 6.89, "asymmetry": 0.25, "isotope": "17O", "quadrupole_coupling_size_MHz": 4.26, "highest_NQR_line_MHz": 1.26}, "O3": {"Vzz_1e21_V_per_m2": 6.91, "asymmetry": 0.26, "isotope": "17O", "quadrupole_coupling_size_MHz": 4.28, "highest_NQR_line_MHz": 1.27}}}, "ground_state": {"method": "r²SCAN", "program": "dft", "energy_above_hull_meV_per_atom": 0, "magnetic_order": "antiferromagnetic", "kind_of_order_is_decided_in_this_method": false}, "notes_on_the_results": {"notes": ["By Löwdin's projections, Sb's p orbital along the axis of Vzz holds 0.59 electrons, and the two across it 0.60 each on average. These counts move charge from anions to cations, so they compare only between sites with like neighbours, and to about 0.03 electron. In our tests an imbalance of under 0.2 electron followed the gradient poorly.", "Where the asymmetry is near 1, Vzz's sign and axis say little.", "The remaining notes are on the crystal's structure and ground state.", "Learned potentials relaxed some other structures of this formula and put them higher, and DFT didn't calculate them, so one may still be lower.", "The magnetic order is undecided, since the lowest states are too close to rank with confidence.", "The gap depends on the order: in r²SCAN and on the same k-points, another state, with a net moment of 7.0 μB per formula unit, has a gap that is 0.17 eV narrower."]}, "run_times": {"this_property": ["r²SCAN single point with electric field gradients (20 atoms, 150 k-points, spin-polarised): 43 s on 16 vCPUs (AMD EPYC).", "r²SCAN single point (20 atoms, 150 k-points, spin-polarised): 65 s on 16 vCPUs (AMD EPYC).", "Together these used 29 vCPU-minutes."]}}